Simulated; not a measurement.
{"formula": "Sr2IrPt3As4", "space_group": "P-4m2", "property": "orbital make-up of the electronic states", "method": {"name": "r²SCAN, with Löwdin's projections of the states", "program": "our DFT code", "known_error": "In our tests on 61 crystals, our DFT code and VASP agreed within 0.05 eV on a centre and 1 point on a share nine times in ten, but another choice of orbitals often changes a share by 10 to 60% of itself, and typically moves a centre by 0.1 eV, or by 0.3 for an early metal's d and 0.7 for a metal's p."}, "notes": ["Our DFT code projects the states on free atoms' orbitals, made orthogonal by Löwdin's method, and our own script averages over energy, so counts and shares are approximate.", "A shell's centre is the mean energy of the middle 80% of its filled states, over all its element's atoms, and its marks are the means around their 10% and 90% points. Its count includes its share of the bonds, so a formally empty shell has one too.", "Energies are from the Fermi level, and states are counted down to −12 eV, or −17 for As 4s and As 4p. A shell may have gaps between its marks, so its centre is a mean and needn't be a level. Weight in a distant band can pull a mark far out, and the centre too.", "Densities of states are of both spins, and are converged to about 5%, except beside narrow peaks and in dips. Those at the Fermi level are averaged over about 0.1 eV, so beside a steep edge they take in its tail.", "The rest of the states lies in shells that aren't named, such as most elements' outer s, or in no orbital, as between the atoms. Most metals' empty p shells aren't projected on, so their neighbours' counts and shares take in part of that weight.", "The empty d shell of Sr is projected on for the shares, and not for the counts.", "The d shell of Sr is wide enough to take in part of the neighbours' states, so its weight at the Fermi level can be too high.", "These states are calculated without spin–orbit coupling, which would split Ir 5d and Pt 5d."], "caution": "The crystal's structure or ground state is in some doubt; see the notes after the results.", "values": {"filled_shells": {"Ir 5d": {"electrons_per_atom": 8.1, "centre_eV": -2.74, "lower_mark_eV": -5.1, "upper_mark_eV": -0.7}, "Pt 5d": {"electrons_per_atom": 8.9, "centre_eV": -3.87, "lower_mark_eV": -5.9, "upper_mark_eV": -1.7}, "As 4s": {"electrons_per_atom": 1.7, "centre_eV": -11.82, "lower_mark_eV": -13.1, "upper_mark_eV": -4.5}, "As 4p": {"electrons_per_atom": 3.7, "centre_eV": -4.45, "lower_mark_eV": -6.8, "upper_mark_eV": -0.9}}, "states_at_the_fermi_level_per_eV_per_atom": 0.66, "mean_states_per_eV_per_atom_in_ranges_from_the_fermi_level": {"−1.5 to 0 eV": 0.48, "−0.3 to 0 eV": 0.6, "0 to 0.3 eV": 0.6, "0 to 1.5 eV": 0.39}, "shares_at_the_fermi_level_percent": {"As 4p": 31, "Pt 5d": 23, "Ir 5d": 21, "Sr 4d": 12, "As 4s": 5, "the rest": 8}, "states_at_the_fermi_level_per_eV_per_atom_of_its_element": {"Sr 4d": 0.4, "Ir 5d": 1.42, "Pt 5d": 0.5, "As 4s": 0.076, "As 4p": 0.51}}, "structure": {"cell": {"a": 4.44, "c": 9.998}, "sites": [["Sr", "2g", 0, 0.5, 0.2539], ["Ir", "1a", 0, 0, 0], ["Pt", "1b", 0.5, 0.5, 0], ["Pt", "2g", 0, 0.5, 0.621], ["As", "1c", 0.5, 0.5, 0.5], ["As", "1d", 0, 0, 0.5], ["As", "2g", 0, 0.5, 0.8723]], "relaxed_in": "r²SCAN", "starting_structure": "a calculated one from the Alexandria database"}, "ground_state": {"method": "r²SCAN", "program": "our DFT code", "energy_above_hull_meV_per_atom": 130, "magnetic_order": "ferromagnetic", "kind_of_order_is_decided_in_this_method": false}, "notes_on_the_results": {"notes": ["Within 1.5 eV of the Fermi level the density of states, per eV and atom and averaged over about 0.1 eV, is highest (0.66) at +0.10 eV. Within 1.5 eV of the Fermi level it is lowest (0.27) at +0.60 eV.", "The remaining notes are on the crystal's structure and ground state.", "The magnetic order is undecided, since the lowest states are too close to rank with confidence. DFT often gives a metal weak moments that the real one lacks, so this one's may not be real.", "Spin–orbit coupling takes the ground state's largest spin moment from 0.29 to 0.15 μB."]}, "run_times": {"this_property": ["Our DFT code, r²SCAN single point with density of states, 4 runs (10 atoms, 1,575-point k-mesh for the density of states, spin-polarised): from 91 s (256 k-points) to 6.5 min (864 k-points) on 16 vCPUs (Intel Xeon), summing to 14 min.", "Of these, the runs added for the analysis of the shells (methods run: r²SCAN) used 69 vCPU-minutes.", "Of these, the runs added for the analysis of the Fermi level (methods run: r²SCAN) used 2.6 vCPU-hours.", "A calculation may also rest on runs that weren't added for it."]}}